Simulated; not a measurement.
{"formula": "YOF", "space_group": "R-3m", "property": "point defect", "of": {"defect": "interstitial Ru"}, "method": {"name": "r²SCAN supercell at one k-point, searched from several starting structures in PBEsol, corrected for its size, and set against HSE06's band edges, with the energies of the states that are stable or nearly so from a larger supercell of 132 atoms", "program": "VASP 6.6.1, with our DFT code for the band edges and the permittivity, and pydefect 0.10.1 for the correction", "known_error": "Twenty-nine levels of Ti to Cu, nearly all in tetrahedral semiconductors, were 0.2 eV from measured ones on average, but both in gaps of over 3.5 eV were 0.8 too high; formation energies were 0.5 eV off for Schottky and Frenkel pairs, nearly all in halides, and a like calculation of neutral oxygen vacancies was 0.8 eV off; those tests had no larger supercell and no 4d or 5d guest."}, "notes": ["Charges from +4 to −2 were calculated, in a supercell of 66 atoms whose images lie 10.0 Å apart. There, at one mean-value k-point, away from Γ, VASP relaxed 18 defect structures with PBEsol, and then, with r²SCAN, the best at each charge that the defect held. A relaxation stops, often at its first step in the second functional, once it is predicted to gain under 4 meV more in the first or 8 meV in the second, and that gain is counted. One that runs out of steps may have up to 50 meV left. The size correction (after Kumagai and Oba) uses a static permittivity of 11.7 to 12.5 by axis.", "Where Ru has a partly filled d or f shell, its levels are less sure, since r²SCAN misplaces such a shell.", "The remaining notes are on the crystal's structure and ground state.", "The gap in r²SCAN is typically 20 to 30% too narrow, by our tests."], "caution": "Some of these results are doubtful; see the notes after them.", "values": {"host_band_gap_eV": 6.64, "stable_charges": [4, 3, 2, 1, 0, -1, -2], "transition_levels": [{"charges": "+4/+3", "above_valence_band_eV": 0.32, "below_conduction_band_eV": 6.33}, {"charges": "+3/+2", "above_valence_band_eV": 2.02, "below_conduction_band_eV": 4.62}, {"charges": "+2/+1", "above_valence_band_eV": 3.95, "below_conduction_band_eV": 2.69}, {"charges": "+1/0", "above_valence_band_eV": 4.59, "below_conduction_band_eV": 2.05}, {"charges": "0/-1", "above_valence_band_eV": 5.9, "below_conduction_band_eV": 0.75}, {"charges": "-1/-2", "above_valence_band_eV": 5.96, "below_conduction_band_eV": 0.68}], "formation_energy_with_fermi_level_at_valence_band_top_eV": {"+4": -4.01, "+3": -3.69, "+2": -1.67, "+1": 2.29, "0": 6.88, "-1": 12.78, "-2": 18.74}, "formation_energy_with_fermi_level_in_mid_gap_eV": 4.98, "growth_for_these_energies": {"favours_the_defect": "most", "chemical_potentials_from_elements_at_0_K_eV": {"Ru": 0.0}, "in_equilibrium_with": ["elemental Ru"]}, "unpaired_electrons": {"+4": 0, "+3": 1, "+2": 0, "+1": 1, "0": 2, "-1": 1, "-2": 0}, "capture_of_a_carrier": {"charge_before": 1, "captures": "hole", "zero_phonon_line_eV": 3.95, "relaxation_energy_eV": 1.48, "mean_phonon_energy_meV": 54, "huang_rhys_factor": 27.5, "classical_barrier_to_nonradiative_capture_eV": 1.03, "emission_peak_if_radiative_eV": 2.47, "emission_width_at_300_K_eV": 0.75}}, "structure": {"cell": {"a": 3.797, "c": 18.905}, "sites": [["Y", "6c", 0, 0, 0.2415], ["O", "6c", 0, 0, 0.1213], ["F", "6c", 0, 0, 0.3696]], "relaxed_in": "r²SCAN", "starting_structure": "a measured one from the Crystallography Open Database"}, "ground_state": {"method": "r²SCAN", "program": "our DFT code", "energy_above_hull_meV_per_atom": 0, "magnetic_order": "none"}, "notes_on_the_results": {"notes": ["Aligned by the mean electrostatic potential, HSE06's valence-band top lies 0.75 eV below r²SCAN's, and its conduction-band bottom 0.39 eV above r²SCAN's, whose gap is 5.50 eV with the supercell's settings. Unless it is said below, a deep level stays put while those edges move, so its depth changes by that edge's shift.", "With r²SCAN, VASP also relaxed the states that are stable or nearly so in a larger supercell, of 132 atoms whose images lie 12.8 Å apart, and corrected them likewise. That changed their energies by −0.45 eV at +4, −0.17 eV at +3, −0.04 eV at +2, +0.02 eV at +1, −0.01 eV at 0, +0.03 eV at −1 and +0.06 eV at −2. The results include those changes, while the structures, the relaxation that follows a capture and any other state's energy are the first cell's. Counting from the valence-band top, the first cell alone gave (+4/+3) at 0.03 eV; (+3/+2) at 1.90 eV; (+2/+1) at 3.89 eV; (+1/0) at 4.62 eV; (0/−1) at 5.85 eV; (−1/−2) at 5.93 eV. A still larger cell might move (+4/+3) and (+3/+2) by up to as much again, either way.", "At a charge of +2, it has 6 O at 2.17 Å. At a charge of +1, with one unpaired electron and 77% of the atoms' spin on one Ru, it has 6 O at 2.18 to 2.44 Å. At a charge of +3, with one unpaired electron and 90% of the atoms' spin on one Ru, it has 6 O at 2.12 Å. At a charge of +4, it has 6 O at 2.14 Å and 2 F at 2.14 to 2.18 Å. At a charge of 0, with two unpaired electrons and 75% of the atoms' spin on one Ru, it has 6 O at 2.37 Å, 6 Y at 2.71 Å and 2 F at 2.71 Å.", "At a charge of +1 the defect can capture a hole from the valence-band top, which frees 3.95 eV. The atoms then move, by 2.5 amu^½ Å in mass-weighted distance, and give 1.48 eV to phonons, so the emission peaks at 2.47 eV. Of that relaxation, 0.42 eV is the correction for the cell's size, mostly for the ions' polarisation beyond it. The motion and its forces are only those within the cell. By the forces that set off that motion, the phonons' mean energy is 54 meV, and so the Huang–Rhys factor is 28. That makes the band 0.66 eV wide at half its height in the cold, and 0.75 eV at 300 K. The two states' parabolas cross 1.0 eV up, which is the classical barrier to capture without light. Any error in HSE06's gap passes into these energies. Stiff modes rule the phonons' mean energy, so the Huang–Rhys factor is a lower bound. This isn't the light of a transition within Ru's own d or f shells, which wasn't calculated. The hole is taken from its band's edge, though by this method it first traps itself in this crystal, by 0.97 eV, which would lower the zero-phonon line by as much. In our tests in GaN, this method's emission peaks were 0.15 to 0.9 eV too low.", "With the Fermi level less than 1.23 eV above the valence-band top its energy is below zero, so it would form until it had pushed the Fermi level back.", "The size correction reaches 3.7 eV in the first supercell, so the energy at a charge of +4 and +3 is less sure. The level (+4/+3) lies inside r²SCAN's own valence band, and would leave the gap if it moved with that edge to HSE06's. By this method, the last hole at a charge of +4 is bound hardly more deeply, if at all, than one that traps itself in the perfect crystal, which gains 0.97 eV with its self-interaction avoided. So it may belong or pass to the host, and that charge may not be stable. By this method, the last electron at a charge of −1 and −2 is bound hardly more deeply, if at all, than one that traps itself in the perfect crystal, which gains perhaps 0.66 eV with its self-interaction avoided. So it may belong or pass to the host, and those charges may not be stable. The charge −1 is stable by only 0.03 eV, which is within this method's error, so it may not be stable at all. Its structure at a charge of −1 and −2 isn't described here, and may differ by bonds that are broken or made. Each charge's spin was chosen at a k-point that splits degenerate levels, and in PBEsol unless another came close there, so a higher one may be the true one. Only its likeliest places were calculated, so a lower one may have been missed. Only the nearest neighbours are listed, so longer bonds may be left out. HSE06 often makes so wide a gap too narrow, by a few tenths of an eV or, in the widest, by over 2 eV, so levels may lie further from one edge or both than is given, and one just inside the true gap may be missed. The edges' error also passes into the formation energies of charged states, and of those with a shallow or localised carrier.", "The functionals r²SCAN, HSE06 and DD-RSH-CAM agree that this defect can turn positive (a donor level) or negative (an acceptor level), and that it is stable at a charge of +4, +3, +2, +1, 0, −1 and −2. A level counts here however deep it is, and needn't dope the crystal. Further charges may be stable in DD-RSH-CAM. Of the levels that can be compared, (+4/+3) differs most: r²SCAN, HSE06 and DD-RSH-CAM put it 5%, 2% and 10% of the way up their gaps, and differ by 8% of the gap. These results aren't independent: each hybrid starts from r²SCAN's structures and spins and tries no other charge, and r²SCAN takes HSE06's band edges.", "Across a series of dopants between the atoms in this crystal, r²SCAN, HSE06 and DD-RSH-CAM mostly agree on the trend of the levels that all three give as values. Among 5 dopants, 20 pairs of those levels have the same charges and lie at least 5% of the gap apart in some functional, and all three put 18 of these pairs in the same order. That leaves out any level that one of them doesn't settle, on which they may agree less. On whether a dopant can turn positive, negative, both or neither anywhere in the gap, they agree for 5 of the 5 whose stable charges all three give."]}, "run_times": {"this_property": ["Our DFT code, r²SCAN single point (6 atoms, 108 k-points): 3 s on 4 vCPUs (AMD EPYC).", "Our DFT code, HSE06 single point with band energies (6 atoms, 64 k-points, bands at 4 k-points): 24 s on 16 vCPUs (Intel Xeon).", "Our DFT code, r²SCAN single point with band energies (6 atoms, 256 k-points, bands at 4 k-points): 3 s on 4 vCPUs (AMD EPYC).", "Our DFT code, r²SCAN DFPT Γ-point phonons, permittivity and Born charges with their ground state (6 atoms, 108 k-points, further k-points of its own for the field's response): 9 s on 4 vCPUs (AMD EPYC).", "pydefect, finite-size charge corrections, 28 runs: 2 to 3 s each on 4 vCPUs, summing to 64 s.", "Its runs, timed or not, include those on the perfect crystal, and any on an element, but not those behind its hull of competing phases."]}}